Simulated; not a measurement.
{"formula": "YbYSe3", "space_group": "Cmcm", "property": "magnetic ground state among collinear orders", "method": {"name": "r²SCAN+rVV10", "program": "dft", "known_error": "On compounds of Ce, Yb and the actinides in our tests, it told rightly whether a magnet has a net moment or is an antiferromagnet in 29 of 41, and gave moments to 30 of 43 that have no magnetic order. Its competing phases and elements may have used any of our builds. Put on one zero, their energies agreed within 0.13 meV per atom in nine of ten, but about one magnetic run in fifty ended in another state."}, "notes": ["The moments are spins alone, and a site's is that within a sphere whose radius is about 0.4 of its atom's shortest bond.", "The values with spin–orbit coupling rest on a further run, with no atom moved and the spins started along c. All the others leave it out.", "r²SCAN binds trivalent Yb too weakly, by about 0.6 eV for each Yb atom beyond its usual error, and divalent YbCl₂ by 0.4, in our tests against measurement. It also puts Yb's filled 4f levels too high, which narrows the gap of a compound of divalent Yb or closes it.", "r²SCAN+rVV10 can give a metal moments that are too large, or that the real one lacks, and can choose the wrong order."], "caution": "Some of these results are doubtful; see the notes after them.", "values": {"magnetic_order": "antiferromagnetic", "kind_of_order_is_decided_in_this_method": true, "net_moment_μB_per_formula_unit": 0.0, "site_moments_μB": {"Yb": [0.62, -0.62]}, "with_spin_orbit": {"sizes_of_spin_moments_μB": {"Yb": 0.54}}, "without_it_on_the_same_k_points": {"sizes_of_spin_moments_μB": {"Yb": 0.62}}, "list_of_orders": [{"order": "the ground state's order (spins opposed in all of the Yb–Yb pairs at 3.94 Å, all at 4.86 Å and half at 6.87 Å)", "energy_meV_per_magnetic_atom": -16.3}, {"order": "spins opposed in all of the Yb–Yb pairs at 3.94 Å, half at 4.86 Å and half at 6.87 Å", "energy_meV_per_magnetic_atom": -13.5}, {"order": "spins opposed in all of the Yb–Yb pairs at 3.94 Å, none at 4.86 Å and half at 6.87 Å", "energy_meV_per_magnetic_atom": -9.3}, {"order": "spins opposed in none of the Yb–Yb pairs at 3.94 Å, all at 4.86 Å and all at 6.87 Å", "energy_meV_per_magnetic_atom": -6.5}, {"order": "parallel spins", "energy_meV_per_magnetic_atom": 0}]}, "structure": {"cell": {"a": 3.933, "b": 12.991, "c": 9.837}, "sites": [["Yb", "4a", 0, 0, 0], ["Y", "4c", 0, 0.2501, 0.25], ["Se", "4c", 0, 0.9063, 0.25], ["Se", "8f", 0, 0.3531, 0.5706]], "relaxed_in": "r²SCAN+rVV10", "starting_structure": "a guess, made by putting other elements into another crystal's structure, and relaxing or resizing it with learned potentials"}, "ground_state": {"method": "r²SCAN+rVV10", "program": "dft", "energy_above_hull_meV_per_atom": 49}, "notes_on_the_results": {"notes": ["By their coarse meshes of k-points, the list's energies can be several meV off.", "Spins are opposed in all of the Yb–Yb pairs at 3.93 Å and in all at 4.92 Å. The spins form alternating (112) layers, 3.0 Å apart.", "This is the lowest state found from ten collinear starts. The list's distances and energies, per Yb, are from rougher runs with fewer k-points, on the structure relaxed from parallel spins. With the two compared states relaxed and with the full k-points, this state lies 17.5 meV per Yb below parallel spins. The list leaves out further states, from −4.1 up.", "With an open 4f shell on Yb, the crystal may really have a gap: in our tests r²SCAN left none in NaYbS₂, to which HSE06 gave 2.2 eV.", "Spin–orbit coupling takes the ground state's density of states at the Fermi level from 0.36 to 0.49 per eV per atom."]}}